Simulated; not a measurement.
{"material": "amorphous Sc₂O₃ on GaN", "family": "amorphous insulators on GaN and silicon carbide", "design": {"channel": "GaN", "host": "Sc", "guest": null, "share": 0.3, "nitrogen": 0}, "what": "one periodic stack of amorphous Sc₂O₃ and GaN(0001), with two interfaces", "formula": "Ga120Sc44H18N120O75", "method": "Quenched from the melt with the learned potential PET-MAD, and partly relaxed in r²SCAN with the channel's inner planes held. The barriers use this stack's line-up, HSE06 edges for the channel, and dielectric-dependent PBE0 edges for the vibrating glass. The channel is two mirrored halves, whose backs are capped with hydrogen and face each other across a gap.", "check_against_measurements": {"summary": "Barriers for holes were compared with 18 photoemission values from three groups, mostly of simple oxides on GaN. A change of insulator within one group's values was 0.63 eV off, against 1.03 eV for predicting no change, but among the metal oxides alone it was hardly better than predicting no change. Barriers for electrons failed the same check (1.6 eV off, no better than no change), and oxynitrides, the interface's own dipole and the other properties are unchecked.", "properties": {"barrier for holes": {"bar": "missed, with an error in a change of 0.63 eV, where 0.5 was allowed and predicting no change gives 1.03", "least_change_taken_as_resolved": "0.65 eV"}}, "failed": {"barrier for electrons": "an error in a change of 1.63 eV, against a bar of 0.50 and 1.60 for predicting no change"}}, "caveats": ["The hybrid's gaps of these glasses can miss those of real films by about 2 eV either way. Silica's is 9.9 eV against a measured 8.9 (Afanas'ev and Stesmans, 2000), and MgO's barriers on GaN are 2.3 eV for holes and 0.1 for electrons, against a measured 1.2 and 2.8 (Supardan and colleagues, 2019)."], "caution": "Some of these results are doubtful; see the notes after them.", "quench_ps": 13.8, "barriers_ev": {"electrons": 1.631, "holes": 0.992}, "r2scan_gap_at_one_k_point_ev": 1.872, "largest_force_left_ev_angstrom": 0.133, "structure_from_learned_potential": {"lattice_angstrom": [[9.567, 5.524, 0.0], [-9.567, 5.524, 0.0], [0.0, 0.0, 46.956]], "sites_fractional": [["Ga", 0.0012, 0.5039, 0.5948], ["Ga", 0.1681, 0.8374, 0.5962], ["Ga", 0.9999, 0.0052, 0.5972], ["Ga", 0.1669, 0.3355, 0.5976], ["Ga", 0.3347, 0.6705, 0.597], ["Ga", 0.332, 0.1695, 0.5985], ["Ga", 0.5001, 0.5033, 0.5976], ["Ga", 0.6665, 0.8365, 0.5984], ["Ga", 0.4982, 0.0018, 0.5988], ["Ga", 0.6628, 0.3362, 0.5966], ["Ga", 0.8317, 0.6681, 0.5966], ["Ga", 0.8327, 0.1659, 0.5956], ["N", 0.1687, 0.671, 0.5831], ["N", 0.334, 0.0047, 0.5839], ["N", 0.167, 0.1688, 0.5838], ["N", 0.3338, 0.5033, 0.5839], ["N", 0.5012, 0.8369, 0.5842], ["N", 0.4969, 0.3354, 0.5839], ["N", 0.6652, 0.6699, 0.5838], ["N", 0.8319, 0.9993, 0.5834], ["N", 0.6644, 0.1682, 0.5841], ["N", 0.8318, 0.5019, 0.5831], ["N", 0.0001, 0.8369, 0.5839], ["N", 0.0006, 0.3349, 0.5833], ["Ga", 0.1676, 0.6676, 0.5417], ["Ga", 0.334, 0.0011, 0.5424], ["Ga", 0.1671, 0.1669, 0.5423], ["Ga", 0.3335, 0.5003, 0.5423], ["Ga", 0.5006, 0.8341, 0.5425], ["Ga", 0.4991, 0.3334, 0.5423], ["Ga", 0.6661, 0.6672, 0.5423], ["Ga", 0.833, 0.9992, 0.542], ["Ga", 0.6658, 0.1664, 0.5423], ["Ga", 0.8327, 0.5002, 0.5417], ["Ga", 0.0, 0.8339, 0.5422], ["Ga", 0.0006, 0.3332, 0.5418], ["N", 0.0, 0.5, 0.5286], ["N", 0.1667, 0.8333, 0.5286], ["N", 0.0, 0.0, 0.5286], ["N", 0.1667, 0.3333, 0.5286], ["N", 0.3333, 0.6667, 0.5286], ["N", 0.3333, 0.1667, 0.5286], ["N", 0.5, 0.5, 0.5286], ["N", 0.6667, 0.8333, 0.5286], ["N", 0.5, 0.0, 0.5286], ["N", 0.6667, 0.3333, 0.5286], ["N", 0.8333, 0.6667, 0.5286], ["N", 0.8333, 0.1667, 0.5286], ["Ga", 0.0, 0.5, 0.4869], ["Ga", 0.1667, 0.8333, 0.4869], ["Ga", 0.0, 0.0, 0.4869], ["Ga", 0.1667, 0.3333, 0.4869], ["Ga", 0.3333, 0.6667, 0.4869], ["Ga", 0.3333, 0.1667, 0.4869], ["Ga", 0.5, 0.5, 0.4869], ["Ga", 0.6667, 0.8333, 0.4869], ["Ga", 0.5, 0.0, 0.4869], ["Ga", 0.6667, 0.3333, 0.4869], ["Ga", 0.8333, 0.6667, 0.4869], ["Ga", 0.8333, 0.1667, 0.4869], ["N", 0.1667, 0.6667, 0.4733], ["N", 0.3333, 1.0, 0.4733], ["N", 0.1667, 0.1667, 0.4733], ["N", 0.3333, 0.5, 0.4733], ["N", 0.5, 0.8333, 0.4733], ["N", 0.5, 0.3333, 0.4733], ["N", 0.6667, 0.6667, 0.4733], ["N", 0.8333, 1.0, 0.4733], ["N", 0.6667, 0.1667, 0.4733], ["N", 0.8333, 0.5, 0.4733], ["N", 0.0, 0.8333, 0.4733], ["N", 1.0, 0.3333, 0.4733], ["Ga", 0.1667, 0.6667, 0.4316], ["Ga", 0.3333, 1.0, 0.4316], ["Ga", 0.1667, 0.1667, 0.4316], ["Ga", 0.3333, 0.5, 0.4316], ["Ga", 0.5, 0.8333, 0.4316], ["Ga", 0.5, 0.3333, 0.4316], ["Ga", 0.6667, 0.6667, 0.4316], ["Ga", 0.8333, 1.0, 0.4316], ["Ga", 0.6667, 0.1667, 0.4316], ["Ga", 0.8333, 0.5, 0.4316], ["Ga", 0.0, 0.8333, 0.4316], ["Ga", 1.0, 0.3333, 0.4316], ["N", 0.0, 0.5, 0.418], ["N", 0.1667, 0.8333, 0.418], ["N", 0.0, 0.0, 0.418], ["N", 0.1667, 0.3333, 0.418], ["N", 0.3333, 0.6667, 0.418], ["N", 0.3333, 0.1667, 0.418], ["N", 0.5, 0.5, 0.418], ["N", 0.6667, 0.8333, 0.418], ["N", 0.5, 0.0, 0.418], ["N", 0.6667, 0.3333, 0.418], ["N", 0.8333, 0.6667, 0.418], ["N", 0.8333, 0.1667, 0.418], ["Ga", 0.0, 0.5, 0.3763], ["Ga", 0.1667, 0.8333, 0.3763], ["Ga", 0.0, 0.0, 0.3763], ["Ga", 0.1667, 0.3333, 0.3763], ["Ga", 0.3333, 0.6667, 0.3763], ["Ga", 0.3333, 0.1667, 0.3763], ["Ga", 0.5, 0.5, 0.3763], ["Ga", 0.6667, 0.8333, 0.3763], ["Ga", 0.5, 0.0, 0.3763], ["Ga", 0.6667, 0.3333, 0.3763], ["Ga", 0.8333, 0.6667, 0.3763], ["Ga", 0.8333, 0.1667, 0.3763], ["N", 0.1667, 0.6667, 0.3627], ["N", 0.3333, 1.0, 0.3627], ["N", 0.1667, 0.1667, 0.3627], ["N", 0.3333, 0.5, 0.3627], ["N", 0.5, 0.8333, 0.3627], ["N", 0.5, 0.3333, 0.3627], ["N", 0.6667, 0.6667, 0.3627], ["N", 0.8333, 1.0, 0.3627], ["N", 0.6667, 0.1667, 0.3627], ["N", 0.8333, 0.5, 0.3627], ["N", 0.0, 0.8333, 0.3627], ["N", 1.0, 0.3333, 0.3627], ["H", 0.3333, 1.0, 0.3409], ["H", 0.1667, 0.1667, 0.3409], ["H", 0.3333, 0.5, 0.3409], ["H", 0.5, 0.8333, 0.3409], ["H", 0.6667, 0.6667, 0.3409], ["H", 0.6667, 0.1667, 0.3409], ["H", 0.8333, 0.5, 0.3409], ["H", 0.0, 0.8333, 0.3409], ["H", 1.0, 0.3333, 0.3409], ["Ga", 0.0037, 0.5021, 0.9989], ["Ga", 0.1715, 0.8359, 0.0003], ["Ga", 0.0032, 0.0004, 0.9981], ["Ga", 0.1722, 0.3359, 0.0075], ["Ga", 0.3412, 0.673, 0.0002], ["Ga", 0.3411, 0.1714, 0.9994], ["Ga", 0.5082, 0.503, 0.999], ["Ga", 0.6724, 0.8367, 1.0], ["Ga", 0.5064, 0.0021, 0.9996], ["Ga", 0.6717, 0.3366, 0.998], ["Ga", 0.8408, 0.6699, 0.9992], ["Ga", 0.8384, 0.1685, 0.9976], ["N", 0.17, 0.6674, 0.0136], ["N", 0.3388, 0.0033, 0.0134], ["N", 0.1714, 0.1676, 0.0132], ["N", 0.3402, 0.5036, 0.0134], ["N", 0.5067, 0.8375, 0.0143], ["N", 0.506, 0.3363, 0.0136], ["N", 0.6731, 0.6697, 0.0135], ["N", 0.8393, 0.0045, 0.0131], ["N", 0.6731, 0.1706, 0.0126], ["N", 0.8377, 0.5013, 0.013], ["N", 0.0053, 0.8365, 0.0137], ["N", 0.0039, 0.3354, 0.0133], ["Ga", 0.1667, 0.6667, 0.055], ["Ga", 0.3343, 0.0002, 0.055], ["Ga", 0.167, 0.1642, 0.0557], ["Ga", 0.3365, 0.5027, 0.0559], ["Ga", 0.5015, 0.8346, 0.0554], ["Ga", 0.5014, 0.3338, 0.0549], ["Ga", 0.668, 0.6674, 0.0549], ["Ga", 0.8341, 0.0007, 0.0546], ["Ga", 0.6675, 0.1675, 0.0544], ["Ga", 0.8334, 0.5001, 0.0547], ["Ga", 0.0003, 0.8334, 0.055], ["Ga", 0.9981, 0.3334, 0.0557], ["N", 0.0, 0.5, 0.0689], ["N", 0.1667, 0.8333, 0.0689], ["N", 0.0, 0.0, 0.0689], ["N", 0.1667, 0.3333, 0.0689], ["N", 0.3333, 0.6667, 0.0689], ["N", 0.3333, 0.1667, 0.0689], ["N", 0.5, 0.5, 0.0689], ["N", 0.6667, 0.8333, 0.0689], ["N", 0.5, 0.0, 0.0689], ["N", 0.6667, 0.3333, 0.0689], ["N", 0.8333, 0.6667, 0.0689], ["N", 0.8333, 0.1667, 0.0689], ["Ga", 0.0, 0.5, 0.1106], ["Ga", 0.1667, 0.8333, 0.1106], ["Ga", 0.0, 0.0, 0.1106], ["Ga", 0.1667, 0.3333, 0.1106], ["Ga", 0.3333, 0.6667, 0.1106], ["Ga", 0.3333, 0.1667, 0.1106], ["Ga", 0.5, 0.5, 0.1106], ["Ga", 0.6667, 0.8333, 0.1106], ["Ga", 0.5, 0.0, 0.1106], ["Ga", 0.6667, 0.3333, 0.1106], ["Ga", 0.8333, 0.6667, 0.1106], ["Ga", 0.8333, 0.1667, 0.1106], ["N", 0.1667, 0.6667, 0.1243], ["N", 0.3333, 1.0, 0.1243], ["N", 0.1667, 0.1667, 0.1243], ["N", 0.3333, 0.5, 0.1243], ["N", 0.5, 0.8333, 0.1243], ["N", 0.5, 0.3333, 0.1243], ["N", 0.6667, 0.6667, 0.1243], ["N", 0.8333, 1.0, 0.1243], ["N", 0.6667, 0.1667, 0.1243], ["N", 0.8333, 0.5, 0.1243], ["N", 0.0, 0.8333, 0.1243], ["N", 1.0, 0.3333, 0.1243], ["Ga", 0.1667, 0.6667, 0.1659], ["Ga", 0.3333, 1.0, 0.1659], ["Ga", 0.1667, 0.1667, 0.1659], ["Ga", 0.3333, 0.5, 0.1659], ["Ga", 0.5, 0.8333, 0.1659], ["Ga", 0.5, 0.3333, 0.1659], ["Ga", 0.6667, 0.6667, 0.1659], ["Ga", 0.8333, 1.0, 0.1659], ["Ga", 0.6667, 0.1667, 0.1659], ["Ga", 0.8333, 0.5, 0.1659], ["Ga", 0.0, 0.8333, 0.1659], ["Ga", 1.0, 0.3333, 0.1659], ["N", 0.0, 0.5, 0.1796], ["N", 0.1667, 0.8333, 0.1796], ["N", 0.0, 0.0, 0.1796], ["N", 0.1667, 0.3333, 0.1796], ["N", 0.3333, 0.6667, 0.1796], ["N", 0.3333, 0.1667, 0.1796], ["N", 0.5, 0.5, 0.1796], ["N", 0.6667, 0.8333, 0.1796], ["N", 0.5, 0.0, 0.1796], ["N", 0.6667, 0.3333, 0.1796], ["N", 0.8333, 0.6667, 0.1796], ["N", 0.8333, 0.1667, 0.1796], ["Ga", 0.0, 0.5, 0.2212], ["Ga", 0.1667, 0.8333, 0.2212], ["Ga", 0.0, 0.0, 0.2212], ["Ga", 0.1667, 0.3333, 0.2212], ["Ga", 0.3333, 0.6667, 0.2212], ["Ga", 0.3333, 0.1667, 0.2212], ["Ga", 0.5, 0.5, 0.2212], ["Ga", 0.6667, 0.8333, 0.2212], ["Ga", 0.5, 0.0, 0.2212], ["Ga", 0.6667, 0.3333, 0.2212], ["Ga", 0.8333, 0.6667, 0.2212], ["Ga", 0.8333, 0.1667, 0.2212], ["N", 0.1667, 0.6667, 0.2349], ["N", 0.3333, 1.0, 0.2349], ["N", 0.1667, 0.1667, 0.2349], ["N", 0.3333, 0.5, 0.2349], ["N", 0.5, 0.8333, 0.2349], ["N", 0.5, 0.3333, 0.2349], ["N", 0.6667, 0.6667, 0.2349], ["N", 0.8333, 1.0, 0.2349], ["N", 0.6667, 0.1667, 0.2349], ["N", 0.8333, 0.5, 0.2349], ["N", 0.0, 0.8333, 0.2349], ["N", 1.0, 0.3333, 0.2349], ["H", 0.3333, 1.0, 0.2566], ["H", 0.1667, 0.1667, 0.2566], ["H", 0.3333, 0.5, 0.2566], ["H", 0.5, 0.8333, 0.2566], ["H", 0.6667, 0.6667, 0.2566], ["H", 0.6667, 0.1667, 0.2566], ["H", 0.8333, 0.5, 0.2566], ["H", 0.0, 0.8333, 0.2566], ["H", 1.0, 0.3333, 0.2566], ["Sc", 0.8751, 0.6774, 0.8289], ["Sc", 0.8502, 0.5106, 0.932], ["O", 0.9372, 0.941, 0.7497], ["O", 0.1752, 0.5223, 0.6848], ["O", 0.5087, 0.5095, 0.6375], ["O", 0.0698, 0.3137, 0.7461], ["Sc", 0.8211, 0.5161, 0.7095], ["O", 0.6724, 0.8341, 0.9607], ["O", 0.4627, 0.227, 0.841], ["O", 0.8416, 0.346, 0.6906], ["O", 0.8478, 0.8433, 0.6831], ["O", 0.8489, 0.8347, 0.9155], ["Sc", 0.3361, 0.6274, 0.8873], ["Sc", 0.0045, 0.3338, 0.9264], ["Sc", 0.0163, 0.8498, 0.934], ["O", 0.5001, 0.1597, 0.9139], ["O", 0.0032, 0.994, 0.9596], ["O", 0.8369, 0.3417, 0.9131], ["Sc", 0.0276, 0.3635, 0.7076], ["Sc", 0.7505, 0.7458, 0.7724], ["O", 0.0083, 0.4983, 0.9595], ["Sc", 0.1643, 0.181, 0.6649], ["O", 0.628, 0.7515, 0.7391], ["Sc", 0.1862, 0.8066, 0.882], ["O", 0.7279, 0.3433, 0.7391], ["O", 0.6651, 0.0159, 0.6841], ["Sc", 0.3307, 0.2931, 0.7726], ["Sc", 0.645, 0.1776, 0.7714], ["Sc", 0.8316, 0.334, 0.649], ["O", 0.4948, 0.1735, 0.6844], ["Sc", 0.3512, 0.9608, 0.7611], ["O", 0.8507, 0.6573, 0.7393], ["Sc", 0.1625, 0.7002, 0.8212], ["O", 0.3404, 0.3493, 0.6826], ["O", 0.2087, 0.9792, 0.9075], ["O", 0.3383, 0.7982, 0.911], ["O", 0.0505, 0.755, 0.8488], ["O", 0.7118, 0.3302, 0.7988], ["O", 0.1473, 0.9942, 0.6826], ["Sc", 0.1545, 0.6596, 0.6577], ["O", 0.8531, 0.6729, 0.9596], ["O", 0.3274, 0.6683, 0.6369], ["O", 0.3632, 0.4674, 0.7467], ["O", 0.433, 0.574, 0.8561], ["Sc", 0.4997, 0.8488, 0.6642], ["O", 0.3346, 0.1704, 0.6386], ["O", 0.7142, 0.5674, 0.7898], ["O", 0.156, 0.8803, 0.7408], ["O", 0.9065, 0.8372, 0.8027], ["O", 0.5043, 0.9884, 0.7918], ["Sc", 0.51, 0.3456, 0.9356], ["Sc", 0.4298, 0.598, 0.8154], ["O", 0.8513, 0.1787, 0.9585], ["Sc", 0.6844, 0.6795, 0.9378], ["O", 0.1867, 0.3364, 0.6363], ["O", 0.6886, 0.5462, 0.8482], ["Sc", 0.1824, 0.6595, 0.9397], ["Sc", 0.9609, 0.1281, 0.7631], ["Sc", 0.5177, 0.8352, 0.935], ["O", 0.6821, 0.5191, 0.9142], ["O", 0.9975, 0.5056, 0.6343], ["Sc", 0.22, 0.5327, 0.7589], ["Sc", 0.3255, 0.5004, 0.6604], ["O", 0.335, 0.7548, 0.7478], ["Sc", 0.3446, 0.0118, 0.9405], ["O", 0.8283, 0.6871, 0.6355], ["Sc", 0.6391, 0.1616, 0.7063], ["O", 0.8323, 0.1662, 0.6349], ["Sc", 0.8324, 0.4982, 0.7731], ["Sc", 0.331, 0.0062, 0.6635], ["O", 0.415, 0.1664, 0.7731], ["Sc", 0.518, 0.5774, 0.7187], ["Sc", 0.5041, 0.3397, 0.6632], ["O", 0.2517, 0.5837, 0.7989], ["O", 0.3573, 0.1782, 0.9604], ["Sc", 0.8352, 0.0269, 0.6646], ["O", 0.6644, 0.8435, 0.6388], ["O", 0.6776, 0.3406, 0.9583], ["O", 0.0552, 0.5395, 0.7357], ["O", 0.6651, 0.3431, 0.6362], ["O", 0.0004, 0.1846, 0.6859], ["O", 0.3356, 0.9705, 0.8586], ["Sc", 0.6752, 0.6797, 0.6607], ["O", 0.4218, 0.3423, 0.8959], ["O", 0.5279, 0.6733, 0.9094], ["Sc", 0.5681, 0.8746, 0.7631], ["O", 0.3518, 0.6913, 0.9619], ["O", 0.6478, 0.5169, 0.6912], ["O", 0.5101, 0.0028, 0.9598], ["O", 0.2434, 0.6816, 0.8571], ["O", 0.5237, 0.5029, 0.9604], ["O", 0.9948, 0.173, 0.9106], ["Sc", 0.0805, 0.9398, 0.7818], ["Sc", 0.681, 0.17, 0.9328], ["O", 0.1797, 0.5093, 0.9131], ["O", 0.4974, 0.6661, 0.6828], ["O", 0.9991, 0.0152, 0.6371], ["O", 0.2288, 0.8986, 0.7988], ["O", 0.0088, 0.6911, 0.6891], ["O", 0.9748, 0.6016, 0.8022], ["O", 0.1799, 0.8404, 0.9607], ["O", 0.6745, 0.0022, 0.9164], ["O", 0.5305, 0.0354, 0.7374], ["O", 0.1611, 0.8331, 0.6362], ["Sc", 0.8588, 0.0142, 0.9314], ["O", 0.469, 0.9774, 0.6374], ["Sc", 0.3752, 0.1483, 0.8821], ["Sc", 0.4044, 0.0467, 0.8221], ["Sc", 0.1818, 0.7293, 0.7194], ["O", 0.3127, 0.8259, 0.6835], ["O", 0.0317, 0.6826, 0.9142], ["Sc", 0.5886, 0.3986, 0.819], ["Sc", 0.5585, 0.5318, 0.8817], ["Sc", 0.9979, 0.8432, 0.6558], ["O", 0.7614, 0.076, 0.766], ["Sc", 0.978, 0.8506, 0.7175], ["O", 0.5902, 0.7593, 0.7936], ["O", 0.4257, 0.4203, 0.8035], ["O", 0.1349, 0.1423, 0.7832]]}, "structure_after_r2scan": {"lattice_angstrom": [[9.567, 5.524, 0.0], [-9.567, 5.524, 0.0], [0.0, 0.0, 46.956]], "sites_fractional": [["Ga", 0.9984, 0.5005, 0.595], ["Ga", 0.1659, 0.8347, 0.5964], ["Ga", 0.998, 0.0022, 0.5978], ["Ga", 0.165, 0.3322, 0.5979], ["Ga", 0.3334, 0.6677, 0.5969], ["Ga", 0.3302, 0.1667, 0.5987], ["Ga", 0.4985, 0.5004, 0.5978], ["Ga", 0.6646, 0.8335, 0.5989], ["Ga", 0.4964, 0.9988, 0.599], ["Ga", 0.6608, 0.3338, 0.5967], ["Ga", 0.83, 0.666, 0.597], ["Ga", 0.8309, 0.1626, 0.5962], ["N", 0.1666, 0.6679, 0.5834], ["N", 0.3323, 0.002, 0.5842], ["N", 0.165, 0.1659, 0.584], ["N", 0.332, 0.5002, 0.584], ["N", 0.5, 0.8345, 0.5843], ["N", 0.4951, 0.3329, 0.584], ["N", 0.6636, 0.6675, 0.5841], ["N", 0.8303, 0.9968, 0.5838], ["N", 0.6632, 0.1659, 0.5844], ["N", 0.83, 0.4999, 0.5833], ["N", 0.9983, 0.8346, 0.5841], ["N", 0.9985, 0.3319, 0.5836], ["Ga", 0.1672, 0.6672, 0.5419], ["Ga", 0.3338, 0.0009, 0.5426], ["Ga", 0.1668, 0.1665, 0.5425], ["Ga", 0.3333, 0.4999, 0.5425], ["Ga", 0.5006, 0.8339, 0.5426], ["Ga", 0.4989, 0.3332, 0.5424], ["Ga", 0.666, 0.6671, 0.5425], ["Ga", 0.8328, 0.9989, 0.5422], ["Ga", 0.6657, 0.1662, 0.5426], ["Ga", 0.8325, 0.5001, 0.5419], ["Ga", 0.9997, 0.8338, 0.5424], ["Ga", 0.0003, 0.3328, 0.5421], ["N", 0.0, 0.5, 0.5286], ["N", 0.1667, 0.8333, 0.5286], ["N", 0.0, 0.0, 0.5286], ["N", 0.1667, 0.3333, 0.5286], ["N", 0.3333, 0.6667, 0.5286], ["N", 0.3333, 0.1667, 0.5286], ["N", 0.5, 0.5, 0.5286], ["N", 0.6667, 0.8333, 0.5286], ["N", 0.5, 0.0, 0.5286], ["N", 0.6667, 0.3333, 0.5286], ["N", 0.8333, 0.6667, 0.5286], ["N", 0.8333, 0.1667, 0.5286], ["Ga", 0.0, 0.5, 0.4869], ["Ga", 0.1667, 0.8333, 0.4869], ["Ga", 0.0, 0.0, 0.4869], ["Ga", 0.1667, 0.3333, 0.4869], ["Ga", 0.3333, 0.6667, 0.4869], ["Ga", 0.3333, 0.1667, 0.4869], ["Ga", 0.5, 0.5, 0.4869], ["Ga", 0.6667, 0.8333, 0.4869], ["Ga", 0.5, 0.0, 0.4869], ["Ga", 0.6667, 0.3333, 0.4869], ["Ga", 0.8333, 0.6667, 0.4869], ["Ga", 0.8333, 0.1667, 0.4869], ["N", 0.1667, 0.6667, 0.4733], ["N", 0.3333, 1.0, 0.4733], ["N", 0.1667, 0.1667, 0.4733], ["N", 0.3333, 0.5, 0.4733], ["N", 0.5, 0.8333, 0.4733], ["N", 0.5, 0.3333, 0.4733], ["N", 0.6667, 0.6667, 0.4733], ["N", 0.8333, 1.0, 0.4733], ["N", 0.6667, 0.1667, 0.4733], ["N", 0.8333, 0.5, 0.4733], ["N", 0.0, 0.8333, 0.4733], ["N", 1.0, 0.3333, 0.4733], ["Ga", 0.1667, 0.6667, 0.4316], ["Ga", 0.3333, 1.0, 0.4316], ["Ga", 0.1667, 0.1667, 0.4316], ["Ga", 0.3333, 0.5, 0.4316], ["Ga", 0.5, 0.8333, 0.4316], ["Ga", 0.5, 0.3333, 0.4316], ["Ga", 0.6667, 0.6667, 0.4316], ["Ga", 0.8333, 1.0, 0.4316], ["Ga", 0.6667, 0.1667, 0.4316], ["Ga", 0.8333, 0.5, 0.4316], ["Ga", 0.0, 0.8333, 0.4316], ["Ga", 1.0, 0.3333, 0.4316], ["N", 0.0, 0.5, 0.418], ["N", 0.1667, 0.8333, 0.418], ["N", 0.0, 0.0, 0.418], ["N", 0.1667, 0.3333, 0.418], ["N", 0.3333, 0.6667, 0.418], ["N", 0.3333, 0.1667, 0.418], ["N", 0.5, 0.5, 0.418], ["N", 0.6667, 0.8333, 0.418], ["N", 0.5, 0.0, 0.418], ["N", 0.6667, 0.3333, 0.418], ["N", 0.8333, 0.6667, 0.418], ["N", 0.8333, 0.1667, 0.418], ["Ga", 0.0, 0.5, 0.3763], ["Ga", 0.1667, 0.8333, 0.3763], ["Ga", 0.0, 0.0, 0.3763], ["Ga", 0.1667, 0.3333, 0.3763], ["Ga", 0.3333, 0.6667, 0.3763], ["Ga", 0.3333, 0.1667, 0.3763], ["Ga", 0.5, 0.5, 0.3763], ["Ga", 0.6667, 0.8333, 0.3763], ["Ga", 0.5, 0.0, 0.3763], ["Ga", 0.6667, 0.3333, 0.3763], ["Ga", 0.8333, 0.6667, 0.3763], ["Ga", 0.8333, 0.1667, 0.3763], ["N", 0.1667, 0.6667, 0.3627], ["N", 0.3333, 1.0, 0.3627], ["N", 0.1667, 0.1667, 0.3627], ["N", 0.3333, 0.5, 0.3627], ["N", 0.5, 0.8333, 0.3627], ["N", 0.5, 0.3333, 0.3627], ["N", 0.6667, 0.6667, 0.3627], ["N", 0.8333, 1.0, 0.3627], ["N", 0.6667, 0.1667, 0.3627], ["N", 0.8333, 0.5, 0.3627], ["N", 0.0, 0.8333, 0.3627], ["N", 1.0, 0.3333, 0.3627], ["H", 0.3333, 1.0, 0.3409], ["H", 0.1667, 0.1667, 0.3409], ["H", 0.3333, 0.5, 0.3409], ["H", 0.5, 0.8333, 0.3409], ["H", 0.6667, 0.6667, 0.3409], ["H", 0.6667, 0.1667, 0.3409], ["H", 0.8333, 0.5, 0.3409], ["H", 0.0, 0.8333, 0.3409], ["H", 1.0, 0.3333, 0.3409], ["Ga", 0.9996, 0.4992, 0.9993], ["Ga", 0.1675, 0.833, 0.0006], ["Ga", 0.9989, 0.9973, 0.9987], ["Ga", 0.169, 0.3335, 0.0073], ["Ga", 0.337, 0.6705, 0.0005], ["Ga", 0.3374, 0.1677, 0.9999], ["Ga", 0.5044, 0.4999, 0.9995], ["Ga", 0.6682, 0.8336, 0.0001], ["Ga", 0.5024, 0.9993, 0.9997], ["Ga", 0.6676, 0.3334, 0.9982], ["Ga", 0.8366, 0.6669, 0.9994], ["Ga", 0.834, 0.1655, 0.9979], ["N", 0.1662, 0.6648, 0.0138], ["N", 0.3355, 1.0, 0.0137], ["N", 0.1681, 0.1651, 0.0133], ["N", 0.337, 0.5015, 0.0136], ["N", 0.5033, 0.8351, 0.0144], ["N", 0.5026, 0.3333, 0.0138], ["N", 0.6698, 0.6673, 0.0136], ["N", 0.8352, 0.0016, 0.0133], ["N", 0.6693, 0.1678, 0.0127], ["N", 0.8339, 0.4986, 0.0132], ["N", 0.0015, 0.8335, 0.0139], ["N", 0.0005, 0.3326, 0.0134], ["Ga", 0.1662, 0.6665, 0.055], ["Ga", 0.334, 0.9997, 0.055], ["Ga", 0.1667, 0.1641, 0.0556], ["Ga", 0.336, 0.5023, 0.0558], ["Ga", 0.5011, 0.8345, 0.0553], ["Ga", 0.5011, 0.3334, 0.0549], ["Ga", 0.6677, 0.6672, 0.0549], ["Ga", 0.8334, 0.0003, 0.0546], ["Ga", 0.6668, 0.167, 0.0544], ["Ga", 0.8327, 0.4998, 0.0547], ["Ga", 0.9998, 0.8329, 0.055], ["Ga", 0.9977, 0.3331, 0.0556], ["N", 0.0, 0.5, 0.0689], ["N", 0.1667, 0.8333, 0.0689], ["N", 0.0, 0.0, 0.0689], ["N", 0.1667, 0.3333, 0.0689], ["N", 0.3333, 0.6667, 0.0689], ["N", 0.3333, 0.1667, 0.0689], ["N", 0.5, 0.5, 0.0689], ["N", 0.6667, 0.8333, 0.0689], ["N", 0.5, 0.0, 0.0689], ["N", 0.6667, 0.3333, 0.0689], ["N", 0.8333, 0.6667, 0.0689], ["N", 0.8333, 0.1667, 0.0689], ["Ga", 0.0, 0.5, 0.1106], ["Ga", 0.1667, 0.8333, 0.1106], ["Ga", 0.0, 0.0, 0.1106], ["Ga", 0.1667, 0.3333, 0.1106], ["Ga", 0.3333, 0.6667, 0.1106], ["Ga", 0.3333, 0.1667, 0.1106], ["Ga", 0.5, 0.5, 0.1106], ["Ga", 0.6667, 0.8333, 0.1106], ["Ga", 0.5, 0.0, 0.1106], ["Ga", 0.6667, 0.3333, 0.1106], ["Ga", 0.8333, 0.6667, 0.1106], ["Ga", 0.8333, 0.1667, 0.1106], ["N", 0.1667, 0.6667, 0.1243], ["N", 0.3333, 1.0, 0.1243], ["N", 0.1667, 0.1667, 0.1243], ["N", 0.3333, 0.5, 0.1243], ["N", 0.5, 0.8333, 0.1243], ["N", 0.5, 0.3333, 0.1243], ["N", 0.6667, 0.6667, 0.1243], ["N", 0.8333, 1.0, 0.1243], ["N", 0.6667, 0.1667, 0.1243], ["N", 0.8333, 0.5, 0.1243], ["N", 0.0, 0.8333, 0.1243], ["N", 1.0, 0.3333, 0.1243], ["Ga", 0.1667, 0.6667, 0.1659], ["Ga", 0.3333, 1.0, 0.1659], ["Ga", 0.1667, 0.1667, 0.1659], ["Ga", 0.3333, 0.5, 0.1659], ["Ga", 0.5, 0.8333, 0.1659], ["Ga", 0.5, 0.3333, 0.1659], ["Ga", 0.6667, 0.6667, 0.1659], ["Ga", 0.8333, 1.0, 0.1659], ["Ga", 0.6667, 0.1667, 0.1659], ["Ga", 0.8333, 0.5, 0.1659], ["Ga", 0.0, 0.8333, 0.1659], ["Ga", 1.0, 0.3333, 0.1659], ["N", 0.0, 0.5, 0.1796], ["N", 0.1667, 0.8333, 0.1796], ["N", 0.0, 0.0, 0.1796], ["N", 0.1667, 0.3333, 0.1796], ["N", 0.3333, 0.6667, 0.1796], ["N", 0.3333, 0.1667, 0.1796], ["N", 0.5, 0.5, 0.1796], ["N", 0.6667, 0.8333, 0.1796], ["N", 0.5, 0.0, 0.1796], ["N", 0.6667, 0.3333, 0.1796], ["N", 0.8333, 0.6667, 0.1796], ["N", 0.8333, 0.1667, 0.1796], ["Ga", 0.0, 0.5, 0.2212], ["Ga", 0.1667, 0.8333, 0.2212], ["Ga", 0.0, 0.0, 0.2212], ["Ga", 0.1667, 0.3333, 0.2212], ["Ga", 0.3333, 0.6667, 0.2212], ["Ga", 0.3333, 0.1667, 0.2212], ["Ga", 0.5, 0.5, 0.2212], ["Ga", 0.6667, 0.8333, 0.2212], ["Ga", 0.5, 0.0, 0.2212], ["Ga", 0.6667, 0.3333, 0.2212], ["Ga", 0.8333, 0.6667, 0.2212], ["Ga", 0.8333, 0.1667, 0.2212], ["N", 0.1667, 0.6667, 0.2349], ["N", 0.3333, 1.0, 0.2349], ["N", 0.1667, 0.1667, 0.2349], ["N", 0.3333, 0.5, 0.2349], ["N", 0.5, 0.8333, 0.2349], ["N", 0.5, 0.3333, 0.2349], ["N", 0.6667, 0.6667, 0.2349], ["N", 0.8333, 1.0, 0.2349], ["N", 0.6667, 0.1667, 0.2349], ["N", 0.8333, 0.5, 0.2349], ["N", 0.0, 0.8333, 0.2349], ["N", 1.0, 0.3333, 0.2349], ["H", 0.3333, 1.0, 0.2566], ["H", 0.1667, 0.1667, 0.2566], ["H", 0.3333, 0.5, 0.2566], ["H", 0.5, 0.8333, 0.2566], ["H", 0.6667, 0.6667, 0.2566], ["H", 0.6667, 0.1667, 0.2566], ["H", 0.8333, 0.5, 0.2566], ["H", 0.0, 0.8333, 0.2566], ["H", 1.0, 0.3333, 0.2566], ["Sc", 0.8525, 0.6613, 0.8292], ["Sc", 0.8396, 0.5044, 0.932], ["O", 0.9281, 0.9299, 0.7505], ["O", 0.1714, 0.5168, 0.6841], ["O", 0.505, 0.5039, 0.6376], ["O", 0.0638, 0.3039, 0.7461], ["Sc", 0.8197, 0.5034, 0.7102], ["O", 0.6631, 0.8279, 0.961], ["O", 0.4269, 0.2148, 0.841], ["O", 0.8348, 0.3335, 0.6906], ["O", 0.8423, 0.8359, 0.6837], ["O", 0.8389, 0.8288, 0.9163], ["Sc", 0.3243, 0.6218, 0.8872], ["Sc", 0.9958, 0.3289, 0.9266], ["Sc", 0.0079, 0.8449, 0.9343], ["O", 0.4891, 0.1532, 0.914], ["O", 0.993, 0.9865, 0.9605], ["O", 0.8275, 0.3357, 0.9134], ["Sc", 0.0244, 0.3554, 0.7066], ["Sc", 0.7335, 0.7411, 0.7746], ["O", 0.0002, 0.4923, 0.96], ["Sc", 0.1614, 0.1735, 0.665], ["O", 0.6139, 0.739, 0.7396], ["Sc", 0.1706, 0.7958, 0.8819], ["O", 0.7228, 0.3281, 0.7398], ["O", 0.6592, 0.0047, 0.6859], ["Sc", 0.2751, 0.2808, 0.7729], ["Sc", 0.6385, 0.1581, 0.772], ["Sc", 0.8252, 0.327, 0.649], ["O", 0.4916, 0.1679, 0.6844], ["Sc", 0.326, 0.9479, 0.7613], ["O", 0.8311, 0.6374, 0.7404], ["Sc", 0.1341, 0.6789, 0.8212], ["O", 0.3375, 0.3451, 0.6831], ["O", 0.1956, 0.9713, 0.9081], ["O", 0.3271, 0.7929, 0.9113], ["O", 0.0273, 0.7339, 0.8499], ["O", 0.6606, 0.3087, 0.7976], ["O", 0.1485, 0.9905, 0.682], ["Sc", 0.1534, 0.653, 0.6566], ["O", 0.8436, 0.6663, 0.9601], ["O", 0.3256, 0.6629, 0.6367], ["O", 0.3466, 0.4647, 0.7459], ["O", 0.4168, 0.5616, 0.8566], ["Sc", 0.4964, 0.8415, 0.6643], ["O", 0.3319, 0.1662, 0.6387], ["O", 0.6885, 0.5606, 0.7916], ["O", 0.1359, 0.8565, 0.7401], ["O", 0.8945, 0.825, 0.8033], ["O", 0.4814, 0.9878, 0.792], ["Sc", 0.4987, 0.3372, 0.9363], ["Sc", 0.4021, 0.5862, 0.8161], ["O", 0.8424, 0.1734, 0.9589], ["Sc", 0.6747, 0.6728, 0.9381], ["O", 0.1822, 0.33, 0.6365], ["O", 0.6663, 0.5301, 0.849], ["Sc", 0.1725, 0.654, 0.94], ["Sc", 0.9387, 0.1128, 0.7611], ["Sc", 0.5078, 0.8276, 0.9349], ["O", 0.6701, 0.5114, 0.9147], ["O", 0.9923, 0.4986, 0.6345], ["Sc", 0.2042, 0.5262, 0.758], ["Sc", 0.3231, 0.4941, 0.6602], ["O", 0.3221, 0.7462, 0.7479], ["Sc", 0.3361, 0.0028, 0.9402], ["O", 0.8259, 0.6827, 0.6358], ["Sc", 0.6316, 0.1526, 0.707], ["O", 0.8276, 0.1594, 0.6356], ["Sc", 0.7972, 0.482, 0.7741], ["Sc", 0.3282, 0.0009, 0.6633], ["O", 0.3096, 0.1187, 0.7724], ["Sc", 0.5068, 0.5631, 0.7187], ["Sc", 0.5019, 0.3345, 0.6634], ["O", 0.2256, 0.5688, 0.7986], ["O", 0.3509, 0.169, 0.9611], ["Sc", 0.8302, 0.0183, 0.6653], ["O", 0.6613, 0.8374, 0.6392], ["O", 0.6699, 0.3345, 0.9587], ["O", 0.0436, 0.5279, 0.7331], ["O", 0.6607, 0.3389, 0.6363], ["O", 0.9964, 0.174, 0.6868], ["O", 0.3196, 0.9625, 0.8597], ["Sc", 0.6724, 0.6719, 0.6613], ["O", 0.4059, 0.3336, 0.8976], ["O", 0.5159, 0.6663, 0.91], ["Sc", 0.5405, 0.8519, 0.7616], ["O", 0.3427, 0.6871, 0.9624], ["O", 0.6442, 0.5075, 0.6913], ["O", 0.5026, 0.9973, 0.96], ["O", 0.2319, 0.675, 0.8566], ["O", 0.5159, 0.4965, 0.9611], ["O", 0.99, 0.1684, 0.912], ["Sc", 0.0738, 0.9471, 0.7831], ["Sc", 0.6707, 0.164, 0.9326], ["O", 0.1701, 0.5047, 0.9135], ["O", 0.4933, 0.6589, 0.683], ["O", 0.9952, 0.0089, 0.6376], ["O", 0.2025, 0.8741, 0.8], ["O", 0.9993, 0.683, 0.6895], ["O", 0.9405, 0.5711, 0.8037], ["O", 0.1715, 0.8349, 0.9612], ["O", 0.6658, 0.9957, 0.9168], ["O", 0.5119, 0.0349, 0.7387], ["O", 0.1575, 0.8274, 0.6362], ["Sc", 0.85, 0.0087, 0.932], ["O", 0.468, 0.9725, 0.6376], ["Sc", 0.3567, 0.1404, 0.8827], ["Sc", 0.375, 0.0337, 0.8225], ["Sc", 0.1726, 0.72, 0.7177], ["O", 0.3087, 0.8191, 0.6831], ["O", 0.0214, 0.6762, 0.915], ["Sc", 0.5541, 0.3878, 0.8195], ["Sc", 0.5426, 0.5216, 0.8826], ["Sc", 0.9954, 0.8374, 0.6568], ["O", 0.7381, 0.0482, 0.7663], ["Sc", 0.9591, 0.828, 0.7192], ["O", 0.5634, 0.7472, 0.7938], ["O", 0.3912, 0.4066, 0.803], ["O", 0.0851, 0.1349, 0.788]]}, "definitions": "The barrier for holes is the channel's valence edge less the insulator's, and that for electrons is the insulator's conduction edge less the channel's. By our own rule, the glass's valence edge passes over one filled level for every 20 anions, which in oxides usually puts it 0.2 to 0.7 eV under the highest, and with nitrogen can put it further. Its conduction edge passes over up to as many empty levels that are spread over fewer than ten atoms.", "notes_on_the_results": {"known_limit": "Against 12 measured cases on GaN and SiC, ten of this method's conduction edges were within about 0.8 eV, as often high as low. MgO's was about 3 eV too low, and that of an oxide of Al and Ti 1.5 eV too high. So a change in the barrier for electrons between insulators was no better than predicting none. "}, "run_times": ["r²SCAN and HSE06 on the channel's crystal (4 atoms): 11 s on 16 vCPUs (Intel Xeon).", "melt, quench and vibrations of the glass with PET-MAD, 6 runs (105 atoms): 959 to 2,937 s each on 4 vCPUs (AMD EPYC, Intel Xeon).", "r²SCAN relaxation of the glass in the DFT code, 6 runs (105 atoms): 75 to 466 s each on 16 vCPUs (AMD EPYC, Intel Xeon).", "levels of the glass in the DFT code, once with HSE06 and twice with dielectric-dependent PBE0, 6 runs (105 atoms): 253 to 497 s each on 16 vCPUs (AMD EPYC).", "melt and quench of the insulator on the channel with PET-MAD, 10 runs (287 atoms): 556 to 1,922 s each on 16 vCPUs (AMD EPYC, Intel Xeon).", "r²SCAN relaxation of the stack in the DFT code, 10 runs (377 atoms): 369 to 1,506 s each on 16 vCPUs (AMD EPYC, Intel Xeon)."]}